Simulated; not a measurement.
{"property": "capture of carriers at a defect's level", "host": "diamond", "formula": "C", "space_group": "Fd-3m", "defect": "Y on a site of C", "symbol": "Y_C", "level": "(+2/+1)", "series": ["Capture at the levels of Y_C in diamond", "Capture at the (+2/+1) level of Y_C in diamond, alone and with a neighbouring defect", "Capture at the (+2/+1) level of defects on a site of C in diamond", "Capture at the (+2/+1) level of Y on a group-IV site, in several hosts"], "method": "Every value is calculated by DFT, and not measured, in our plane-wave PAW DFT code. Each is under its method's name: the screened hybrid HSE06; DD-r²SCAN, which is r²SCAN with a share of 1/ε∞ = 0.173 of unscreened exact exchange; the middle-range hybrid HISS; or plain r²SCAN, whose gap is too narrow. The cell has 216 sites, on r²SCAN's lattice, with a shifted 2×2×2 k-mesh and smooth cutoffs centred on 390 eV (HSE06, DD-r²SCAN, HISS and r²SCAN). Each charge's start came from a search of many sites, shapes and spins in r²SCAN and HSE06. HSE06 relaxed those starts. To find two states that a downhill path joins, one charge's structure is then given the other charge and relaxed. Each method relaxed both states at those spins, and followed each along the line through the minima, with closed shells kept unpolarised. Lower electronic states were searched for at both minima's structures, and not at the other points. The points take a looser SCF tolerance than the default, which moved a test's energy by under 0.2 meV. Where the carrier leaves its orbital on the defect, the difference of the two curves is extended as a straight line. Levels have Kumagai and Oba's correction (Phys. Rev. B 89, 195205), and count from that method's own band edges. Cross-sections follow Alkauskas, Yan and Van de Walle (Phys. Rev. B 90, 075202), on each method's anharmonic curves. All take HSE06's electron–phonon coupling with the bands within 26 meV of the edge, uncorrected for the cell's charge, and a point charge's Sommerfeld factor at HSE06's harmonic mean mass. That analysis is by our own code. There is no spin–orbit coupling, dispersion term, vibrational entropy or narrowing of the gap by vibrations.", "lab_check": {"result": "This kind missed most of the marks that were set before it was compared with measurements. Only its levels passed. The figures are HSE06's, mostly for Si, Ge and GaN, and no gate oxide or silicon nitride was checked.", "levels": "Passed in HSE06 and DD-r²SCAN, and missed in the other two. 55 of 57 were found, and missed by 0.13 eV on average (10% of the gap), and by up to 0.67. DD-r²SCAN's missed by 0.13, HISS's by 0.18 and r²SCAN's by 0.28. Differences within a host missed by 0.14 eV, which is 90% of their mean size, though those over 0.2 eV had the right sign in 93% of pairs. The only three in oxides (Ga₂O₃ and ZnO) were all about 0.4 eV too shallow (34 to 71% of their depth). HSE06's gaps of GaN and AlN are 8% too narrow, and the other hybrids' 5 to 16% too wide. Oxides' gaps may be further off.", "relaxation_energies": "Missed. 20 were too large by 0.17 eV on average (53% of the measured mean), as an offset and not a factor, and the other hybrids' were larger still. In GaN about 0.07 eV of that comes from how the measured ones are defined. Changes within a host were good to 28%, and those over 0.1 eV had the right sign in 96% of pairs. Ten phonon energies were 37% too low, largely as they leave out the ions beyond the cell.", "light": "Missed. All 16 energies were too low, by 0.45 eV on average (17%; DD-r²SCAN's missed by 12% and HISS's by 11%) and by up to 1.3 in ZnO, though changes over 0.2 eV within a host all had the right sign. Ten widths in GaN were within 11% on average, but their order was unreliable.", "cross_sections": "Missed badly. 30 of 44 got a value. The 16 that release under three times their relaxation energy were off by a median factor of 10, and by up to 10⁵. The other 14 were off by a median factor of about 6,000, and by up to 10¹⁰ or more, nearly all too low, as were all 7 at attractive centres.", "barriers": "Missed. The cross-sections' own had a value for only 11, which missed by 0.02 eV on average, or as much as their size. Of the 16 classical barriers on the curves, 8 were under 0.1 eV, and the rest were 0.12 to 2.3 eV. So a high barrier or a small cross-section here doesn't show that the real capture is slow."}, "known_error": "A random sample, of 69 levels of 25 defects, was repeated in HSE06 in a cell about twice as large, at one k-point. In gaps over 2 eV the levels moved by 0.3% of the gap on average, the relaxation energies by 1.5% of their mean and the barriers by 5% of theirs. In narrower gaps those were 1.3%, 7% and 27%, the last mostly in a few cases. Cross-sections typically moved under twofold, but at worst by over 10⁵ (in Ge). By the later, fuller set of those repeats, about one in nine distances between the minima, and one in seven Huang–Rhys factors, moved by 10% or more. Searching 26 crossings in all coordinates changed their barriers by about 20% of their mean, and lowered 5 by over 0.1 eV. In a small cell, VASP's HSE06 repeated 172 sums of the two relaxation energies to 0.3% of their mean in the wider gaps, and to 0.5% in the narrower. In one more it ended in another electronic state, and was 55% higher. A barrier that rests on an extended curve is rough. Searching 47 defects again, with three times the random moves, found a state that was over 0.1 eV lower at 5 of their 154 stable charges (3%), all in oxides.", "definitions": "Q is the mass-weighted distance along the straight line from the higher charge's minimum (x = 0) to the lower's (x = 1). A charge's relaxation energy is its energy at the other's structure above its own minimum. Its phonon energy is from the cell's curvature along Q about that minimum, and its Huang–Rhys factor counts the phonons in its relaxation. A barrier on the curves is the least classical energy at which the two states meet, with the carrier at its band's edge. Tunnelling or a crossing off the line can make a real activation energy far lower, and a repulsive centre's field adds to it. Marcus's is (released − λ)²/4λ, for the mean relaxation energy λ, where the two are within twofold. A capture is inverted if it releases more than the final charge's relaxation energy. Light's energies are vertical ones, between the level and that band's edge. They're given where they lie in the gap and both charges keep the carrier on the defect, and don't show that it glows. A width is at half height, for a Gaussian. It takes one vibration along the line for all those in the cell, and so is narrower than they would give wherever soft and stiff ones both take part. A cross-section is for direct capture by many phonons alone, into one final structure, and is the coefficient over √(3kT/m), with the density-of-states mass. It leaves out capture through excited or hydrogen-like states, other vibrations, Auger capture and light, so a real one can be far larger. The carrier is taken to be in its band, though many oxides trap holes by themselves. A host's atom between the sites, with an empty site beside it, has sometimes just swung aside by about 1 Å, with its bonds whole. A small v is a vacancy.", "notes_with_values_in_HSE06_unless_they_name_another_method": ["Some of these results are doubtful; see the notes after them."], "band_gap_eV": {"HSE06": 5.29, "DD-r²SCAN": 5.59, "HISS": 6.02, "r²SCAN": 4.36}, "level_above_valence_band_eV": {"HSE06": 0.2, "DD-r²SCAN": 0.39, "HISS": 0.54, "r²SCAN": -0.21}, "distance_between_the_minima_u½Å": {"HSE06": 2.64, "DD-r²SCAN": 2.43, "HISS": 2.4, "r²SCAN": 2.59}, "longest_move_of_an_atom_Å": {"HSE06": 0.25, "DD-r²SCAN": 0.23, "HISS": 0.23, "r²SCAN": 0.25}, "states": [{"charge": 2, "net_spin_μB": 1, "structure_in_HSE06": "One Y lies on a 4-fold site of C, with 12 C at 1.99 to 2.64 Å. Only an atom's twelve nearest neighbours are counted, and others may be as near as the last.", "relaxation_energy_eV": {"HSE06": 0.29, "DD-r²SCAN": 0.33, "HISS": 0.38, "r²SCAN": 0.2}, "phonon_energy_meV": {"HSE06": 23, "DD-r²SCAN": 24, "HISS": 25, "r²SCAN": 21}, "Huang_Rhys_factor": {"HSE06": 13.0, "DD-r²SCAN": 13.0, "HISS": 15.0, "r²SCAN": 9.5}}, {"charge": 1, "net_spin_μB": 0, "structure_in_HSE06": "One Y lies 0.33 Å from a 4-fold site of C, with 12 C at 1.96 to 2.65 Å. Only an atom's twelve nearest neighbours are counted, and others may be as near as the last.", "relaxation_is_a_rough_one_from_an_extended_curve_in": "r²SCAN", "relaxation_energy_eV": {"HSE06": 0.28, "DD-r²SCAN": 0.29, "HISS": 0.32, "r²SCAN": 0.25}, "phonon_energy_meV": {"HSE06": 24, "DD-r²SCAN": 24, "HISS": 25, "r²SCAN": 24}, "Huang_Rhys_factor": {"HSE06": 11.0, "DD-r²SCAN": 12.0, "HISS": 13.0, "r²SCAN": 10.0}}], "electron_capture": {"reaction": "Y_C(+2) + e⁻ → Y_C(+1)", "centre": "attractive", "energy_released_eV": {"HSE06": 5.1, "DD-r²SCAN": 5.19, "HISS": 5.48, "r²SCAN": 4.56}, "barrier_rests_on_an_extended_curve_in": "HSE06, DD-r²SCAN, HISS and r²SCAN", "barrier_on_the_curves_eV": {"HSE06": "over 2.5", "DD-r²SCAN": "over 2.5", "HISS": "over 2.5", "r²SCAN": "over 2.5"}, "Marcus's_barrier_eV": {"HSE06": "over 2.5", "DD-r²SCAN": "over 2.5", "HISS": "over 2.5", "r²SCAN": "over 2.5"}, "emitted_light_eV": {"HSE06": 4.82, "DD-r²SCAN": 4.9, "HISS": 5.16}, "absorbed_light_that_frees_the_carrier_eV": {"DD-r²SCAN": 5.52, "HISS": 5.85}, "doubts_on_the_cross_section": "In HSE06 the capture releases over three times its relaxation energy, where one vibration gives far too little, and other routes usually take over. The coupling was taken at a minimum beyond the stretch over which the curves follow one orbital, so it may be another orbital's. An attractive centre often captures much faster through its hydrogen-like states.", "direct_multiphonon_cross_section_at_300_K_cm²": {"HSE06": "under 1e-24", "DD-r²SCAN": "under 1e-24", "HISS": "under 1e-24", "r²SCAN": "under 1e-24"}, "in_HSE06": {"coupling_eV_per_u½Å": 0.043, "coupling_taken_at": "Y_C(+1)", "Sommerfeld_factor_at_300_K": 34.0}}, "hole_capture": {"reaction": "Y_C(+1) + h⁺ → Y_C(+2)", "centre": "repulsive", "energy_released_eV": {"HSE06": 0.2, "DD-r²SCAN": 0.39, "HISS": 0.54, "r²SCAN": -0.21}, "barrier_rests_on_an_extended_curve_in": "HSE06, DD-r²SCAN, HISS and r²SCAN", "barrier_on_the_curves_eV": {"HSE06": 0.02, "DD-r²SCAN": 0.0, "HISS": 0.02}, "Marcus's_barrier_eV": {"HSE06": 0.01, "DD-r²SCAN": 0.01, "HISS": 0.03, "r²SCAN": 0.21}, "emitted_light_eV": {"DD-r²SCAN": 0.07, "HISS": 0.16}, "absorbed_light_that_frees_the_carrier_eV": {"HSE06": 0.47, "DD-r²SCAN": 0.68, "HISS": 0.86}, "doubts_on_the_cross_section": "The coupling was taken at a minimum beyond the stretch over which the curves follow one orbital, so it may be another orbital's. With the coupling at Y_C(+1) instead, HSE06 gives 2.3e-19 cm², though that coupling may be another orbital's.", "direct_multiphonon_cross_section_at_300_K_cm²": {"HSE06": 3.8e-18, "DD-r²SCAN": 7.7e-18, "HISS": 4.2e-18}, "its_range_among_the_hybrids_in_decades": 0.3, "in_HSE06": {"coupling_eV_per_u½Å": 0.022, "coupling_taken_at": "Y_C(+2)", "Sommerfeld_factor_at_300_K": 0.00097, "coefficient_at_300_K_cm³_per_s": 5.7e-11, "cross_section_cm²": {"150 K": 4.3e-19, "450 K": 9.5e-18}, "its_activation_energy_near_300_K_eV": 0.07}}, "agreement_between_methods": {"the_level_lies": {"in the gap's lower half": "HSE06, DD-r²SCAN and HISS", "outside the gap": "r²SCAN"}, "the_lower_barrier_on_the_curves_is": {"the hole's": "HSE06, DD-r²SCAN, HISS and r²SCAN"}, "the_electron's_capture_is": {"inverted": "HSE06, DD-r²SCAN, HISS and r²SCAN"}, "the_hole's_capture_is": {"not inverted": "HSE06 and r²SCAN", "inverted": "DD-r²SCAN and HISS"}, "range_of_λ_among_the_hybrids_as_percent_of_its_mean": 20}, "atoms_in_HSE06": {"orbital_that_takes_the_carrier": "By Löwdin's projections at x = 0.5 and one k-point, which can make like atoms differ, it has 46% on C2 (mostly p) and 16% on Y1 (mostly d), and 4% on the half of the atoms that is furthest from the defect.", "bonds_and_near_distances_that_change_most_Å_from_+2_to_+1": ["C8–Y1 2.914 → 2.669", "C10–Y1 3.115 → 2.878", "C9–Y1 3.095 → 2.877", "C6–Y1 2.605 → 2.390", "C7–Y1 2.605 → 2.813", "C5–Y1 2.593 → 2.390"], "columns": "atom | place at x = 0, in Å from the defect's middle | move to x = 1, in Å | moments at x = 0 and 1, in μB", "nearest_atoms": ["Y1 | 0.00 0.00 0.00 | -0.12 0.15 0.16 | 0.14 0.00", "C1 | -1.37 1.02 -1.02 | 0.00 -0.02 -0.07 | -0.40 0.38", "C2 | 1.05 -1.39 -1.00 | -0.14 0.13 0.12 | 0.41 0.00", "C3 | 1.05 1.00 1.39 | 0.07 0.00 0.02 | 0.41 -0.38", "C4 | -1.16 -1.20 1.20 | 0.00 -0.06 0.00 | 0.02 0.00", "C5 | -1.98 1.67 0.16 | 0.00 -0.01 -0.04 | -0.03 0.03", "C6 | -0.12 1.66 2.01 | 0.04 0.00 0.01 | 0.04 -0.03", "C7 | -0.12 -2.01 -1.66 | 0.01 0.01 0.00 | 0.04 0.00", "C8 | -1.02 2.52 1.05 | 0.01 -0.01 -0.01 | 0.00 0.00", "C9 | -2.82 0.72 1.06 | 0.01 -0.01 -0.02 | -0.01 0.01", "C10 | -1.02 0.72 2.85 | 0.02 -0.01 -0.01 | 0.01 -0.01"]}, "curves_in_HSE06": {"columns": "x | Q in u½Å | the cell's energy in eV above its own minimum, of Y_C(+2) | of Y_C(+1). Brackets mark a point that the curve leaves out, as one charge's electrons are changing their state there or before it, and a dash one that wasn't obtained.", "points": ["-1.82 | -4.81 | 2.612 | (3.072)", "-1.40 | -3.71 | 1.421 | (1.786)", "-1.00 | -2.63 | 0.639 | (0.956)", "-0.62 | -1.63 | 0.213 | (0.519)", "0.00 | 0.00 | 0.000 | (0.275)", "0.25 | 0.66 | 0.024 | 0.189", "0.50 | 1.32 | 0.088 | 0.096", "0.75 | 1.98 | 0.183 | 0.027", "1.00 | 2.64 | (0.292) | 0.000", "1.58 | 4.18 | (0.518) | 0.210", "1.95 | 5.15 | – | 0.644", "2.33 | 6.15 | – | 1.436", "2.70 | 7.13 | – | 2.632"]}, "host_crystal": {"primitive_cell_Å": ["0.0000 1.7799 -1.7799", "-1.7799 -1.7799 0.0000", "0.0000 1.7799 1.7799"], "supercell_matrix": [[-3, 0, 3], [-3, 0, -3], [-3, -6, -3]], "nearest_image_Å": 10.7, "means_over_directions_in_r²SCAN": {"optical_permittivity": 5.78, "static_permittivity": 5.78}, "masses_of_one_band_and_valley_in_HSE06": {"electron": {"density_of_states": 0.48, "harmonic_mean": 0.37}, "hole": {"density_of_states": 0.61, "harmonic_mean": 0.33}}}, "notes_on_the_results": {"notes_with_values_in_HSE06_unless_they_name_another_method": ["Y_C(+2) has opposed moments, and may be a broken-symmetry stand-in for its true spin state.", "In the search for starts Y_C(+1) had another spin within 0.1 eV, so its spin is undecided.", "Y_C(+1) has opposed moments, and may be a broken-symmetry stand-in for its true spin state.", "When the lowest Y_C(+2) was given an electron, it relaxed to a state 0.10 eV above the lowest Y_C(+1), which has a net spin of 0 μB against this one's 2.", "One carrier changes the net spin by only 1 μB, so no single capture joins the two charges' lowest states.", "In HSE06, DD-r²SCAN, HISS and r²SCAN Y_C(+1) changes its electronic state on the way to the conduction band, probably as its remaining hole hops to the carrier's atom. Its curve is extended from before that change.", "In HSE06 and DD-r²SCAN the carrier changes its orbital on the defect between the minima. The curves keep to one orbital, so barriers beyond that change are less sure.", "In r²SCAN the level lies outside the gap, so one of the two charges would give up its carrier to a band."]}, "run_times": ["HSE06 relaxation and search for lower electronic states in our DFT code, 4 runs (216 atoms): 28 to 51 s each on one H100.", "HSE06 in our DFT code: both charges' relaxations, the points of both curves, and the searches for lower electronic states (216 atoms): 223 s on one H100.", "HSE06 relaxation of the perfect supercell, and band edges in the primitive cell, in our DFT code (216 atoms): 9 s on one H200.", "HSE06 electron–phonon couplings with the band edges in our DFT code (216 atoms): 145 s on one H100.", "DD-r²SCAN in our DFT code: both charges' relaxations, the points of both curves, and the searches for lower electronic states (216 atoms): 261 s on one H100.", "DD-r²SCAN relaxation of the perfect supercell, and band edges in the primitive cell, in our DFT code (216 atoms): 15 s on one H200.", "HISS in our DFT code: both charges' relaxations, the points of both curves, and the searches for lower electronic states (216 atoms): 260 s on one H100.", "HISS relaxation of the perfect supercell, and band edges in the primitive cell, in our DFT code (216 atoms): 27 s on one H200.", "r²SCAN in our DFT code: both charges' relaxations, the points of both curves, and the searches for lower electronic states (216 atoms): 1,638 s on 32 vCPUs (AMD EPYC 9755).", "r²SCAN relaxation of the perfect supercell, and band edges in the primitive cell, in our DFT code (216 atoms): 27 s on 32 vCPUs (Intel Xeon)."]}